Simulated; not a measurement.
{"formula": "C6H28As4N2O20Zn4", "space_group": "P-1", "property": "orbital make-up of the electronic states", "method": {"name": "r²SCAN+rVV10, with Löwdin's projections of the states", "program": "our DFT code", "known_error": "In our tests on 61 crystals, our DFT code and VASP agreed within 0.05 eV on a centre and 1 point on a share nine times in ten, but another choice of orbitals often changes a share by 10 to 60% of itself, and typically moves a centre by 0.1 eV, or by 0.3 for an early metal's d and 0.7 for a metal's p."}, "notes": ["Our DFT code projects the states on free atoms' orbitals, made orthogonal by Löwdin's method, and our own script averages over energy, so counts and shares are approximate.", "A shell's centre is the mean energy of the middle 80% of its filled states, over all its element's atoms, and its marks are the means around their 10% and 90% points. Its count includes its share of the bonds, so a formally empty shell has one too.", "In our tests against measurement (in arXiv:1505.05245 and arXiv:2007.11150), r²SCAN put the d states of Zn and Cd 1.6 to 3.2 eV too high.", "Energies are from the valence-band top, and states are counted down to −12 eV, or −17 for Zn 3d and As 4s. A shell may have gaps between its marks, so its centre is a mean and needn't be a level. Weight in a distant band can pull a mark far out, and the centre too.", "The shares of the highest filled and the lowest empty state are means over any states that are degenerate with them. Those within 0.3 eV can differ, since a flatter band nearby can outweigh that state.", "The remaining notes are on the crystal's structure and ground state.", "The gap in r²SCAN+rVV10 is typically 20 to 30% too narrow, by our tests."], "caution": "Some of these results are doubtful; see the notes after them.", "values": {"filled_shells": {"N 2p": {"electrons_per_atom": 3.0, "centre_eV": -6.53, "lower_mark_eV": -10.1, "upper_mark_eV": -3.1}, "H 1s": {"electrons_per_atom": 0.5, "centre_eV": -5.6, "lower_mark_eV": -9.3, "upper_mark_eV": -3.4}, "Zn 3d": {"electrons_per_atom": 9.9, "centre_eV": -3.75, "lower_mark_eV": -5.1, "upper_mark_eV": -1.7}, "C 2p": {"electrons_per_atom": 3.1, "centre_eV": -5.03, "lower_mark_eV": -8.0, "upper_mark_eV": -3.2}, "As 4s": {"electrons_per_atom": 0.5, "centre_eV": -8.75, "lower_mark_eV": -9.4, "upper_mark_eV": -5.8}, "As 4p": {"electrons_per_atom": 1.2, "centre_eV": -4.71, "lower_mark_eV": -6.7, "upper_mark_eV": -2.2}, "O 2p": {"electrons_per_atom": 5.1, "centre_eV": -2.84, "lower_mark_eV": -6.8, "upper_mark_eV": -0.6}}, "shares_within_0.3_eV_of_the_valence_band_top_percent": {"O 2p": 79, "Zn 3d": 19, "the rest": 2}, "shares_within_0.3_eV_of_the_conduction_band_bottom_percent": {"As 4s": 20, "O 2p": 16, "H 1s": 11, "C 2p": 1, "As 4p": 1, "the rest": 52}, "shares_of_the_highest_filled_state_percent": {"O 2p": 76, "Zn 3d": 21, "As 4p": 1, "the rest": 1}, "shares_of_the_lowest_empty_state_percent": {"As 4s": 19, "O 2p": 14, "H 1s": 12, "C 2p": 1, "N 2p": 1, "the rest": 53}}, "structure": {"cell": {"a": 6.604, "b": 7.986, "c": 11.231, "alpha": 103.08, "beta": 101.04, "gamma": 96.36}, "sites": [["N", "2i", 0.2061, 0.2026, 0.0564], ["H", "2i", -0.0004, 0.6877, 0.7042], ["H", "2i", 0.0636, 0.6789, 0.9605], ["H", "2i", 0.0609, 0.3028, 0.9088], ["H", "2i", 0.1169, -0.0018, 0.893], ["H", "2i", 0.1735, 0.4587, 0.0554], ["H", "2i", 0.2099, 0.94, 0.0368], ["H", "2i", 0.2126, 0.225, 0.1538], ["H", "2i", 0.2499, 0.1607, 0.7352], ["H", "2i", 0.3144, 0.7624, 0.2529], ["H", "2i", 0.4204, 0.0359, 0.7433], ["H", "2i", 0.4317, 0.2076, 0.9469], ["H", "2i", 0.4754, 0.633, 0.2303], ["H", "2i", 0.4941, 0.3694, 0.093], ["H", "2i", 0.4873, 0.8509, 0.9077], ["Zn", "2i", 0.1579, 0.8846, 0.5494], ["Zn", "2i", 0.3389, 0.5629, 0.4082], ["C", "2i", 0.0843, 0.3299, 0.0103], ["C", "2i", 0.1109, 0.0185, 0.9919], ["C", "2i", 0.4275, 0.2343, 0.0458], ["As", "2i", 0.1797, 0.4596, 0.656], ["As", "2i", 0.3212, 0.1283, 0.3703], ["O", "2i", 0.0596, 0.6448, 0.4269], ["O", "2i", 0.143, 0.0685, 0.4499], ["O", "2i", 0.1517, 0.6745, 0.7154], ["O", "2i", 0.2407, 0.2941, 0.3083], ["O", "2i", 0.2658, 0.0364, 0.727], ["O", "2i", 0.2744, 0.3773, 0.775], ["O", "2i", 0.3306, 0.9672, 0.2471], ["O", "2i", 0.3312, 0.6375, 0.2435], ["O", "2i", 0.3526, 0.4659, 0.5651], ["O", "2i", 0.44, 0.8135, 0.5308]], "relaxed_in": "r²SCAN+rVV10", "starting_structure": "a measured one from the Crystallography Open Database"}, "ground_state": {"method": "r²SCAN+rVV10", "program": "our DFT code", "energy_above_hull_meV_per_atom": 102, "magnetic_order": "none"}, "notes_on_the_results": {"notes": ["What a shell has below the lowest energy that is counted, as in the 2s bands of N, O and F, is left out, so its count can be short. That limit may run through a band here, so the marks and centres of N 2p may depend on it.", "The rest of the states lies in shells that aren't named, such as most elements' outer s, or in no orbital, as between the atoms. At the conduction-band bottom it is so large that the named shells are a poor description. Most metals' empty p shells aren't projected on, so their neighbours' counts and shares take in part of that weight."]}, "run_times": {"this_property": ["Our DFT code, r²SCAN+rVV10 single point with density of states (64 atoms, 48 k-points, 432-point k-mesh for the density of states): 3.6 min on 16 vCPUs (AMD EPYC)."]}}